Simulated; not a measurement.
{"formula": "Ba3TiNb2O9", "space_group": "P-3m1", "property": "orbital make-up of the electronic states", "method": {"name": "r²SCAN+U (U = 1.4 eV on Ti), with Löwdin's projections of the states", "program": "our DFT code", "known_error": "In our tests on eleven compounds of Cr to Ni, VASP's U, which acts on other orbitals than our DFT code's, gave the d states 1 to 9 points more of the valence edge, in one made the lowest empty state another band's, and moved the d states' centre up by up to 0.4 eV and the anion's p down by up to 0.6 in the five where those were compared, while another choice of orbitals often changes a share by 10 to 60% of itself."}, "notes": ["Our DFT code projects the states on free atoms' orbitals, made orthogonal by Löwdin's method, and our own script averages over energy, so counts and shares are approximate.", "A shell's centre is the mean energy of the middle 80% of its filled states, over all its element's atoms, and its marks are the means around their 10% and 90% points. Its count includes its share of the bonds, so a formally empty shell has one too.", "What a shell has below the lowest energy that is counted, as in the 2s bands of N, O and F, is left out, so its count can be short.", "Energies are from the Fermi level, and states are counted down to −12 eV, or −17 for Ba 5p. A shell may have gaps between its marks, so its centre is a mean and needn't be a level. Weight in a distant band can pull a mark far out, and the centre too.", "The U lowers the filled states of the shell that it acts on and raises the empty ones, so these figures depend on its size.", "Densities of states are of both spins, and are converged to about 5%, except beside narrow peaks and in dips. Those at the Fermi level are averaged over about 0.1 eV, so beside a steep edge they take in its tail.", "The rest of the states lies in shells that aren't named, such as most elements' outer s, or in no orbital, as between the atoms. Most metals' empty p shells aren't projected on, so their neighbours' counts and shares take in part of that weight.", "The empty d shell of Ba is projected on for the shares, and not for the counts.", "The d shell of Ba is wide enough to take in part of the neighbours' states, so its weight at the Fermi level can be too high.", "These states are calculated without spin–orbit coupling, which would split Ba 5p.", "The remaining notes are on the crystal's structure and ground state.", "r²SCAN+U can choose the wrong magnetic order, or give one to a crystal that really has none."], "caution": "The crystal's structure or ground state is in some doubt; see the notes after the results.", "structure": {"cell": {"a": 5.754, "c": 7.051}, "sites": [["Ba", "1a", 0, 0, 0], ["Ba", "2d", "1/3", "2/3", 0.3358], ["Ti", "1b", 0, 0, 0.5], ["Nb", "2d", "1/3", "2/3", 0.8284], ["O", "3e", 0.5, 0, 0], ["O", "6i", 0.1664, 0.8336, 0.6663]], "relaxed_in": "r²SCAN+U (U = 1.4 eV on Ti)", "starting_structure": "a calculated one from the Alexandria database"}, "values": {"filled_shells": {"Ba 5p": {"electrons_per_atom": 5.9, "centre_eV": -13.59, "lower_mark_eV": -13.9, "upper_mark_eV": -11.9}, "Ti 3d": {"electrons_per_atom": 2.1, "centre_eV": -4.39, "lower_mark_eV": -7.0, "upper_mark_eV": -0.2}, "Nb 4d": {"electrons_per_atom": 2.8, "centre_eV": -5.57, "lower_mark_eV": -7.6, "upper_mark_eV": -0.3}, "O 2p": {"electrons_per_atom": 5.0, "centre_eV": -5.32, "lower_mark_eV": -7.2, "upper_mark_eV": -3.9}}, "states_at_the_fermi_level_per_eV_per_atom": 0.22, "mean_states_per_eV_per_atom_in_ranges_from_the_fermi_level": {"−1.5 to 0 eV": 0.089, "−0.3 to 0 eV": 0.23, "0 to 0.3 eV": 0.25, "0 to 1.5 eV": 0.44}, "shares_at_the_fermi_level_percent": {"Nb 4d": 54, "Ti 3d": 30, "O 2p": 11, "Ba 5d": 3, "the rest": 2}, "states_at_the_fermi_level_per_eV_per_atom_of_its_element": {"Ba 5d": 0.036, "Ti 3d": 1.0, "Nb 4d": 0.9, "O 2p": 0.04}}, "ground_state": {"method": "r²SCAN+U", "program": "our DFT code", "energy_above_hull_meV_per_atom": 0, "magnetic_order": "antiferromagnetic", "kind_of_order_is_decided_in_this_method": false}, "notes_on_the_results": {"notes": ["Within 1.5 eV of the Fermi level the density of states, per eV and atom and averaged over about 0.1 eV, is highest (0.85) at the upper end of that range. Unaveraged, it is under 0.002, as in a gap or a very light band, from about −3.47 to −0.77 eV.", "The remaining notes are on the crystal's structure and ground state.", "The magnetic order is undecided, since the lowest states are too close to rank with confidence.", "The electrons with a U may settle in several states, and this is the lowest that a search found in this cell.", "The ground state's Fermi level lies about 0.8 eV above a gap of about 2.7 eV, with 4 electrons between them for every 30 atoms.", "The crystal comes out as a metal with its U, which suits insulators: a U favours moments, and an order of charges or orbitals that would open a gap can be missed."]}, "run_times": {"this_property": ["Our DFT code, r²SCAN+U single point with density of states, 2 runs (30 atoms, 120 k-points, 840-point k-mesh for the density of states, spin-polarised): 5.0 to 5.5 min each on 16 vCPUs (AMD EPYC).", "Of these, the runs added for the analysis of the shells (methods run: r²SCAN+U) used 88 vCPU-minutes.", "Of these, the runs added for the analysis of the Fermi level (methods run: r²SCAN+U) used 80 vCPU-minutes.", "A calculation may also rest on runs that weren't added for it."]}}